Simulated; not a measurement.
{"formula": "TlAsSe2", "space_group": "P2_1/c", "property": "a calculation that gave no result", "of": "relaxed structure and ground state", "method": {"name": "HSE06", "program": "VASP 6.6.1", "in_general": "The crystal is relaxed with density functional theory in VASP, a plane-wave PAW code, using HSE06, a hybrid functional with a quarter of exact exchange at short range, with spin. DFT starts from a learned potential's guess (PET-MAD or PET-OMat) where that lies near the starting structure, and from the starting structure too where the guess goes far. A few collinear magnetic orders are tried wherever a moment survives, and the relaxation keeps the starting symmetry unless such an order lowers it. All this is at 0 K, for perfectly ordered crystals, without zero-point energy, spin–orbit coupling, a Hubbard U or long-range dispersion forces. VASP gives the energies, forces and stresses, and our own optimiser moves the atoms and the cell, with the stress corrected for the finite cutoff."}, "notes": ["Its times may leave out other runs that it had begun."], "structure": {"relaxed_in": null, "starting_structure": "a measured one from the Crystallography Open Database", "before_relaxation": {"space_group": "P2_1/c", "cell": {"a": 6.243, "b": 23.633, "c": 12.356, "beta": 106.66}, "sites": [["Tl", "4e", 0.0498, 0.1782, 0.2779], ["Tl", "4e", 0.1452, 0.5642, 0.6038], ["Tl", "4e", 0.152, 0.0743, 0.6166], ["Tl", "4e", 0.3366, 0.1716, 0.9951], ["As", "4e", 0.2152, 0.7027, 0.0051], ["As", "4e", 0.3765, 0.6894, 0.7474], ["As", "4e", 0.4101, 0.554, 0.3598], ["As", "4e", 0.4202, 0.0562, 0.3914], ["Se", "4e", 0.0105, 0.6903, 0.7627], ["Se", "4e", 0.1473, 0.6957, 0.4812], ["Se", "4e", 0.2256, 0.065, 0.1639], ["Se", "4e", 0.2292, 0.5674, 0.1479], ["Se", "4e", 0.3398, 0.0442, 0.8714], ["Se", "4e", 0.345, 0.5416, 0.885], ["Se", "4e", 0.4364, 0.1938, 0.5487], ["Se", "4e", 0.4432, 0.7148, 0.2196]]}}, "notes_on_the_results": {"notes": ["The cell is over our size limit for HSE06 in VASP, which counts its volume, electrons and k-points."]}, "run_times": {"this_calculation": ["The learned potential PET-MAD, first guess at the structure, which DFT may not use (64 atoms): 17 s on 4 vCPUs (Intel Xeon).", "VASP, r²SCAN single point, 2 runs (64 atoms, 6 k-points, spin-polarised, light settings): 35 to 38 min each on 16 vCPUs (Intel Xeon).", "The learned potential PET-OMat, finite-difference Hessian to precondition DFT's relaxation, 3 runs (64 atoms): 23 to 28 s each on 4 vCPUs (AMD EPYC), summing to 75 s.", "VASP, r²SCAN relaxation, 3 runs (64 atoms): from 52 min (4 k-points, 8 steps) to 2.7 h (6 k-points, 10 steps) on 32 vCPUs, summing to 5.2 h.", "Together these used 187 vCPU-hours."]}}